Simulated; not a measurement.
{"formula": "Nb3Pb", "space_group": "Pm-3n", "property": "an error bar on a formation energy", "method": {"name": "BEEF-vdW's ensemble, starting from the crystal as relaxed in r²SCAN", "program": "VASP 6.6.1", "settings": {"compare": "elements"}, "run_in": "BEEF-vdW", "as_run": ["Energies in BEEF-vdW, by VASP. Each spread is one standard deviation over its ensemble of functionals, with the structures and densities held.", "The crystal was relaxed again in BEEF-vdW, from its ground state's magnetic order, and its volume grew by 1.8% and it lost its moments."], "by_quantity": ["formation energy: BEEF-vdW, with its ensemble's spread"], "in_general": "The crystal, its elements and competing phases are relaxed in BEEF-vdW, which has an ensemble of variants (Wellendorff et al., 2012). All variants are GGAs with the same dispersion, so their spread misses shared errors. Of our 124 nonmagnetic compounds, 65% had a measured enthalpy within one spread. BEEF-vdW's formation enthalpies averaged 0.18 eV per atom too shallow for insulators, 0.12 for carbides, nitrides and borides, and about right for intermetallics. VASP gives the energies, their parts, forces and stresses, and ASE makes the ensemble's members from the parts. Our own scripts step the structures to their minima, take differences between phases, and work out the members' spread and shares."}, "notes": ["Energies in BEEF-vdW, by VASP. Each spread is one standard deviation over its ensemble of functionals, with the structures and densities held.", "It wasn't set against any competing phase.", "All the ensemble's functionals are GGAs, so its spread leaves out what a U or exact exchange would do to d or f electrons with moments. Our 124 test compounds had no moments."], "structure": {"cell": {"a": 5.352}, "sites": [["Nb", "6c", 0.25, 0, 0.5], ["Pb", "2a", 0, 0, 0]], "relaxed_in": "r²SCAN", "starting_structure": "a measured one from the Crystallography Open Database"}, "values": {"formation_energy_in_BEEF-vdW_in_eV_per_atom": 0.156, "spread_of_the_formation_energy_over_BEEF-vdW's_ensemble_in_eV_per_atom": 0.105}, "notes_on_the_results": {"notes": ["The crystal was relaxed again in BEEF-vdW, from its ground state's magnetic order, and its volume grew by 1.8% and it lost its moments.", "Formation energy: 0.156 eV per atom, with a spread of 0.105, from bcc Nb (space group Im-3m) and fcc Pb (space group Fm-3m)."], "on_the_method": {"uncertainty_of_the_calculation": {"formation energy": "0.1 eV per atom"}}}, "run_times": {"this_calculation": ["VASP, BEEF-vdW single point, 4 runs (8 atoms): from 93 s (32 k-points, spin-polarised, light settings) to 2.0 min (500 k-points) on 16 vCPUs, summing to 7.0 min.", "The learned potential PET-OMat, finite-difference Hessian to precondition DFT's relaxation (8 atoms): 10 s on 4 vCPUs (AMD EPYC).", "VASP, BEEF-vdW relaxation (8 atoms, 128 k-points, 3 steps): 2.9 min on 16 vCPUs (AMD EPYC).", "VASP, BEEF-vdW single point with its error ensemble, 3 runs: from 15 s (1 atom, 15×15×15 k-mesh) to 63 s (8 atoms, 500 k-points) on 16 vCPUs, summing to 1.7 min.", "Together these used 3.1 vCPU-hours."]}}